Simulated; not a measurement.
{"formula": "CaLaIr4Ga4", "space_group": "P4/mmm", "property": "Bader charges", "method": {"name": "r²SCAN, with Bader's analysis of the density", "program": "our DFT code", "known_error": "In our tests on over 100 crystals, our DFT code's and VASP's mean charges of an element differed by 0.01 e in the median, and by about 0.3 e at most, in perchlorates, where our DFT code's match a calculation with all the electrons."}, "notes": ["A Bader charge is not an oxidation state: in a salt it's usually smaller, and in an alloy it also counts how the atoms share the space.", "Our own script averages the atoms' charges, and gives any maximum of the density on a bond between two like atoms of a non-metal or metalloid to those atoms.", "Electrons between the atoms, as in an electride, count as an atom's unless the density has a maximum there.", "The values leave out spin–orbit coupling."], "values": {"mean_charges_e": {"Ca": 1.46, "La": 1.66, "Ir": -1.03, "Ga": 0.24}, "mean_basin_volumes_Å3": {"Ca": 13.5, "La": 20.6, "Ir": 22.7, "Ga": 15.0}}, "structure": {"cell": {"a": 4.294, "c": 10.032}, "sites": [["Ca", "1a", 0, 0, 0], ["La", "1d", 0.5, 0.5, 0.5], ["Ir", "4i", 0, 0.5, 0.2488], ["Ga", "2g", 0, 0, 0.369], ["Ga", "2h", 0.5, 0.5, 0.1278]], "relaxed_in": "r²SCAN", "starting_structure": "a calculated one, made by putting other elements into a structure from the Materials Project or the Crystallography Open Database and relaxing it with the learned potential PET-OMat"}, "ground_state": {"method": "r²SCAN", "program": "our DFT code", "energy_above_hull_meV_per_atom": 8, "magnetic_order": "none"}, "run_times": {"this_property": ["Our DFT code, r²SCAN single point with Bader charges (10 atoms, 486 k-points): 33 s on 4 vCPUs (AMD EPYC)."]}}